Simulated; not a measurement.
{"formula": "Mn3Fe5", "space_group": "Cmmm", "property": "magnetic moments under pressure", "method": {"name": "r²SCAN, from cells of slightly less and more volume with the shape and atoms relaxed, at 0 K", "program": "dft", "known_error": "In our tests of r²SCAN on three strongly magnetic metals, the net moment's fall with pressure was within 12% of the measured one in two of them, but three times too small in YFe₂, and in 29 crystals whose d ln m/d ln V was 1 or more, another meta-GGA found no magnetic order in half, and typically differed by a factor of two in the rest."}, "notes": ["r²SCAN can give V, Cr or Mn moments that are too large, or that the real metal lacks, and may then make it far too soft. In one test, on ten metals in which a third or more of the atoms were of those elements and had at least 1 μB, three bulk moduli were 24 to 43% below the measured ones, and the rest within 18%.", "The remaining notes are on the crystal's structure and ground state.", "r²SCAN puts the magnetic metals Cr, Fe and Co too low in energy beside many of their compounds, so one that has been made can seem unstable, most of all where that element is among its competing phases.", "r²SCAN can give a metal moments that are too large, or that the real one lacks, and can choose the wrong order.", "r²SCAN's large moments on Mn made several metals' volumes over 5% too large in our tests."], "caution": "The crystal's structure or ground state is in some doubt; see the notes after the results.", "values": {"log_moment_slope_with_log_volume": 0.88, "hydrostatic_bulk_modulus_GPa": 117}, "structure": {"cell": {"a": 7.966, "b": 8.199, "c": 3.022}, "sites": [["Mn", "2a", 0, 0, 0], ["Mn", "4h", 0.2468, 0, 0.5], ["Fe", "2b", 0.5, 0, 0], ["Fe", "4e", 0.25, 0.25, 0], ["Fe", "4j", 0, 0.2588, 0.5]], "relaxed_in": "r²SCAN", "starting_structure": "a calculated one from the Alexandria database"}, "ground_state": {"method": "r²SCAN", "program": "dft", "energy_above_hull_meV_per_atom": 83, "magnetic_order": "ferrimagnetic"}, "notes_on_the_results": {"notes": ["With 2% less and more volume (steps of 0.02 in ln V), and the shape and atoms relaxed, in the same magnetic order, the pressure changes by +2.51 and −2.18 GPa, which is a bulk modulus of 117 GPa. Each 1% of volume changes a by 0.33%, b by 0.37% and c by 0.30%.", "The integral of the spin density's size, which is 3.09 μB per atom, changes by −1.74% when squeezed and by +1.78% when stretched, so d ln m/d ln V is 0.88. The net moment changes by −0.175 and +0.213 μB per formula unit.", "The remaining notes are on the crystal's structure and ground state.", "The crystal's relaxation moved far from the starting structure."]}, "run_times": {"this_property": ["r²SCAN relaxation in a fixed cell, 8 runs (8 atoms, 900 k-points, spin-polarised): from 14 s (1 step) to 37 s (4 steps) on 16 vCPUs (AMD EPYC), summing to 3.3 min."]}}